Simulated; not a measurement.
{"formula": "BaCuSn2Se4", "space_group": "Cmcm", "property": "Bader charges", "method": {"name": "r²SCAN+rVV10, with Bader's analysis of the density", "program": "our DFT code", "known_error": "In our tests on over 100 crystals, our DFT code's and VASP's mean charges of an element differed by 0.01 e in the median, and by about 0.3 e at most, in perchlorates, where our DFT code's match a calculation with all the electrons."}, "notes": ["A Bader charge is not an oxidation state: in a salt it's usually smaller, and in an alloy it also counts how the atoms share the space.", "Our own script averages the atoms' charges, and gives any maximum of the density on a bond between two like atoms of a non-metal or metalloid to those atoms.", "Electrons between the atoms, as in an electride, count as an atom's unless the density has a maximum there.", "The values leave out spin–orbit coupling."], "structure": {"cell": {"a": 4.233, "b": 13.649, "c": 14.489}, "sites": [["Ba", "4c", 0, 0.1071, 0.25], ["Cu", "4c", 0, 0.8396, 0.25], ["Sn", "8f", 0, 0.3672, 0.056], ["Se", "4a", 0, 0, 0], ["Se", "4c", 0, 0.4247, 0.25], ["Se", "8f", 0, 0.2711, 0.6168]], "relaxed_in": "r²SCAN+rVV10", "starting_structure": "a calculated one from the Alexandria database"}, "values": {"mean_charges_e": {"Ba": 1.44, "Cu": 0.37, "Sn": 1.04, "Se": -0.97}, "mean_basin_volumes_Å3": {"Ba": 27.4, "Cu": 14.3, "Sn": 21.5, "Se": 31.1}}, "ground_state": {"method": "r²SCAN+rVV10", "program": "our DFT code", "energy_above_hull_meV_per_atom": 49, "magnetic_order": "none"}, "run_times": {"this_property": ["Our DFT code, r²SCAN+rVV10 single point with Bader charges (16 atoms, 240 k-points): 40 s on 16 vCPUs (Intel Xeon)."]}}